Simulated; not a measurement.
{"material": "amorphous SiO₂/largely crystalline HfO₂ with an oxide layer of 50% Be and 50% V, at 10.9×10¹⁴ cations/cm²", "family": "thinner and thicker dipole layers between amorphous silica and largely crystalline hafnia", "design": {"dopant": "V", "codopant": "Be", "share": 50, "cations": 12}, "added_cations_1e14_per_cm2": {"Be": 5.44, "V": 5.44}, "method": "Learned potentials made this structure. NEP89 quenched the two films, and PET-MAD relaxed them, and then, with every mass set to 25 u, melted the middle of the stack at 5000 K, held it at 3200 K for 4.5 ps, cooled it to 1400 K in 9 ps and then to 100 K, and relaxed it. r²SCAN at 500 eV (PAW, Γ point, dipole correction) then relaxed it for up to 12 steps, towards 0.12 eV/Å. Atoms tagged 0 stayed where the potentials put them, and those tagged 2 moved as one body. The undoped stacks' and crystalline oxides' values were calculated beforehand in the DFT code, with the same PAW files. A threshold shift is the vacuum step of a blank, which is the same stack with a layer of HfO₂, less this stack's. The blank's layer has as many cations as this one. What HSE06 adds to the blank is taken from a blank with eight. No cell was tested for whether bonds still join the silica to the hafnia.", "check_against_measurements": "At this dose the method failed its check. With La, Al and Y, mean shifts from the blank were 0.37 V off, where predicting no shift gives 0.29, though the three came out in the measured order. From the stack with no layer, which wasn't the check's zero, they were 0.20 V off. The measured values were interpolated or scaled from other doses, and the other elements and quantities are unchecked at this one. No measured shift was compared for Be. No measured shift was compared for V.", "limits": "There is no silicon channel, gate metal or fixed charge, and the layer was put at the interface by hand. The potentials have no explicit long-range electrostatics. PET-MAD's energies favour large dipoles more than r²SCAN's do, so it probably exaggerates differences between layers. The slab's free faces can set its gap. The melt's height is fixed by an assumed volume for each oxide, which the added thickness mostly repeats.", "note": "This is one small glass. Its step scatters from glass to glass by 0.6 to 1.2 V, depending on the layer, so only the mean of many is a prediction. A state's shares are as the DFT code divides it among the atoms, and another division would give other shares.", "zero_of_the_shifts": "The blank only adds HfO₂ to HfO₂, which should shift nothing, yet its vacuum step lies 0.41 ± 0.05 V from that of the stack with no layer, for an unknown cause. So the zero of these shifts is unsure by about that much, and those from the blank were mostly more negative than the measured ones. This layer's mean shift is negative from the blank and positive from the stack with no layer, so the calculation doesn't show which way it moves a threshold.", "threshold_shift_of_all_cells_V": {"mean": -0.042, "standard_error": 0.078, "cells": 124, "mean_from_the_stack_with_no_layer": 0.357}, "r2SCAN": {"vacuum_step_hafnia_less_silica_eV": -2.681, "slab_gap_eV": 1.173, "highest_filled_state_shares": {"O": 0.96, "Si": 0.03, "Hf": 0.0, "V": 0.0, "Be": 0.01}, "lowest_empty_state_shares": {"O": 0.26, "Si": 0.0, "Hf": 0.02, "V": 0.72, "Be": 0.0}, "threshold_shift_V": 0.594, "largest_force_left_eV_per_angstrom": 0.216, "dopants": {"Be": {"effective_coordination_number": 3.33, "oxygen_bond_angstrom": 1.589, "share_of_its_oxygens_on_Si": 0.18, "share_of_its_oxygens_on_Hf": 0.35}, "V": {"effective_coordination_number": 4.12, "oxygen_bond_angstrom": 1.732, "share_of_its_oxygens_on_Si": 0.09, "share_of_its_oxygens_on_Hf": 0.43}}, "Si_O_Si_bridges": 45, "oxygens_on_one_Si": 6, "O_O_bonds": 0}, "structure_from_the_learned_potentials": {"cell_angstrom": [10.5, 10.5, 30.0], "elements": "O O Si O Si O O O O O Si Si O O O O O O O Si O O Si O O O O O Si O O O O Si O Si O Si O O Si O O O Si O O O Si O Si Si Si Si Si O O O O O O O O O Si Si Si Si O Si O Si O O O Hf O O O O O O O Hf Hf O O O O O Hf Hf O O O O O O Hf Hf O O Hf O Hf O O Hf Hf O Hf Hf O O Hf O Hf O O Hf O O O O O O Hf O Hf O O Hf O O O Hf O Hf Hf O O Hf Hf O O O O O O O O V O O O V Be Be O V O O V O V O Be O Be O O Be O V O O Be", "tags": "111011001000011111000100110010101011101010011011010000000011000001111111212212121112222111212211112111111221122112221222212122221122111211222112111111111111111111111111111111111", "positions_angstrom": [[1.936, 3.485, 11.957], [10.184, 4.686, 9.473], [2.434, 0.289, 9.406], [2.556, 7.418, 8.698], [2.608, 2.052, 11.642], [1.676, 6.163, 16.546], [2.048, 0.667, 7.871], [3.734, 3.728, 5.937], [1.403, 9.607, 9.821], [0.396, 8.59, 7.653], [4.088, 7.032, 8.347], [5.14, 9.681, 6.818], [4.251, 5.845, 7.26], [4.207, 2.305, 11.868], [5.274, 10.45, 12.058], [7.996, 4.302, 12.336], [0.16, 7.339, 9.827], [0.668, 5.682, 11.688], [7.866, 5.01, 7.548], [4.957, 4.532, 6.622], [5.914, 10.472, 8.02], [8.195, 0.018, 9.354], [1.022, 4.642, 8.511], [4.654, 8.32, 7.557], [6.236, 1.579, 10.229], [6.223, 8.924, 10.108], [7.579, 8.41, 7.849], [7.849, 2.363, 8.287], [8.205, 2.696, 12.385], [9.134, 9.117, 5.776], [1.952, 0.82, 12.376], [1.551, 3.405, 7.599], [7.04, 4.347, 9.905], [1.189, 8.236, 9.001], [5.024, 7.946, 14.881], [10.104, 5.995, 10.489], [4.31, 8.088, 11.635], [7.139, 3.821, 8.367], [3.407, 5.67, 11.783], [9.204, 5.132, 5.405], [2.06, 4.936, 11.279], [6.347, 9.361, 5.743], [3.873, 10.435, 6.145], [2.185, 4.889, 9.631], [4.882, 9.407, 10.898], [7.524, 7.031, 5.662], [6.068, 6.001, 11.806], [2.352, 1.746, 10.063], [2.306, 0.413, 6.287], [3.866, 10.106, 9.828], [7.704, 5.474, 6.0], [7.001, 9.549, 8.843], [0.225, 5.644, 5.793], [2.143, 3.384, 6.057], [7.676, 8.526, 6.223], [5.615, 3.677, 7.838], [6.231, 4.824, 5.593], [2.024, 1.841, 5.554], [4.84, 6.506, 9.646], [8.716, 2.11, 10.937], [0.423, 7.21, 5.337], [0.58, 5.734, 7.386], [1.295, 9.807, 5.621], [1.266, 4.502, 5.228], [0.193, 8.676, 6.061], [4.649, 6.55, 11.257], [7.373, 5.258, 11.201], [7.793, 1.54, 9.72], [8.572, 6.299, 10.875], [9.122, 9.599, 14.338], [6.744, 2.071, 12.681], [5.59, 1.504, 11.73], [9.217, 6.83, 22.937], [5.841, 1.693, 14.981], [7.467, 9.583, 24.711], [5.72, 8.294, 24.331], [4.019, 0.165, 21.173], [2.221, 4.31, 22.748], [5.664, 2.529, 19.323], [3.971, 1.9, 24.77], [9.212, 0.149, 19.212], [9.617, 8.178, 14.91], [3.934, 7.22, 17.278], [9.223, 3.052, 24.335], [0.468, 0.466, 23.237], [5.725, 4.302, 22.751], [0.473, 1.9, 24.764], [2.89, 4.993, 18.781], [0.384, 8.162, 20.789], [7.611, 2.939, 20.778], [9.218, 8.295, 24.33], [9.244, 9.184, 20.608], [3.964, 9.584, 24.705], [7.468, 7.143, 24.758], [0.317, 2.823, 20.785], [2.868, 9.288, 16.657], [3.894, 5.47, 21.056], [9.184, 2.58, 18.652], [7.469, 5.711, 23.231], [7.464, 1.416, 19.41], [7.371, 0.2, 21.067], [0.544, 0.179, 21.076], [5.712, 9.28, 20.673], [0.444, 4.264, 18.112], [2.103, 9.108, 20.702], [3.966, 7.145, 24.757], [3.969, 4.34, 24.703], [2.167, 4.07, 20.654], [0.466, 1.334, 19.408], [0.464, 9.586, 24.702], [3.967, 5.714, 23.231], [4.163, 6.698, 19.316], [3.924, 2.968, 21.044], [7.473, 1.898, 24.772], [3.969, 0.466, 23.243], [0.47, 4.341, 24.699], [7.372, 6.71, 19.495], [5.723, 9.553, 22.753], [2.22, 6.833, 22.933], [5.723, 3.049, 24.338], [2.222, 1.581, 22.949], [5.803, 7.899, 19.111], [5.718, 6.827, 22.941], [6.829, 1.258, 17.362], [2.216, 9.556, 22.747], [9.221, 4.306, 22.748], [2.222, 3.052, 24.333], [5.722, 1.577, 22.956], [3.946, 1.462, 19.655], [7.556, 5.464, 21.115], [9.22, 1.581, 22.951], [7.47, 0.464, 23.244], [0.483, 5.312, 21.044], [8.506, 5.001, 18.743], [7.505, 8.142, 20.942], [2.218, 8.297, 24.327], [2.218, 2.495, 19.26], [5.718, 4.015, 20.672], [0.468, 5.716, 23.226], [7.473, 4.339, 24.706], [9.213, 9.556, 22.751], [9.292, 4.131, 20.631], [9.331, 7.449, 16.707], [0.469, 7.145, 24.753], [7.337, 7.578, 16.3], [3.947, 8.15, 20.781], [5.106, 3.428, 16.766], [1.196, 0.824, 14.716], [5.506, 9.568, 16.617], [9.491, 5.49, 16.419], [7.472, 9.461, 14.208], [0.184, 1.173, 15.926], [10.248, 2.873, 15.977], [2.551, 3.41, 16.446], [7.959, 3.51, 16.012], [6.398, 8.681, 15.389], [3.826, 2.575, 16.789], [0.797, 0.374, 13.184], [3.911, 1.143, 17.438], [2.103, 7.801, 17.35], [9.97, 10.131, 13.116], [2.203, 7.625, 19.045], [9.23, 4.101, 17.421], [1.062, 0.853, 17.364], [6.423, 2.527, 16.194], [5.759, 5.379, 19.187], [9.071, 3.066, 14.963], [5.613, 0.061, 19.115], [2.581, 0.138, 17.525], [8.858, 7.805, 18.69], [9.295, 0.154, 15.661], [5.477, 0.331, 17.538], [0.536, 8.434, 17.207], [1.947, 4.664, 17.377], [9.166, 2.452, 13.631], [2.334, 10.418, 19.151], [4.272, 8.503, 16.398]]}, "structure_after_r2SCAN": {"cell_angstrom": [10.5, 10.5, 30.0], "elements": "O O Si O Si O O O O O Si Si O O O O O O O Si O O Si O O O O O Si O O O O Si O Si O Si O O Si O O O Si O O O Si O Si Si Si Si Si O O O O O O O O O Si Si Si Si O Si O Si O O O Hf O O O O O O O Hf Hf O O O O O Hf Hf O O O O O O Hf Hf O O Hf O Hf O O Hf Hf O Hf Hf O O Hf O Hf O O Hf O O O O O O Hf O Hf O O Hf O O O Hf O Hf Hf O O Hf Hf O O O O O O O O V O O O V Be Be O V O O V O V O Be O Be O O Be O V O O Be", "tags": "111011001000011111000100110010101011101010011011010000000011000001111111212212121112222111212211112111111221122112221222212122221122111211222112111111111111111111111111111111111", "positions_angstrom": [[1.993, 3.463, 11.989], [10.195, 4.677, 9.486], [2.449, 0.269, 9.407], [2.556, 7.418, 8.698], [2.658, 2.018, 11.717], [2.5, 5.091, 16.822], [2.048, 0.667, 7.871], [3.734, 3.728, 5.937], [1.41, 9.6, 9.834], [0.396, 8.59, 7.653], [4.088, 7.032, 8.347], [5.14, 9.681, 6.818], [4.251, 5.845, 7.26], [4.26, 2.268, 11.943], [5.31, 10.418, 12.083], [8.024, 4.221, 12.376], [0.177, 7.325, 9.843], [0.705, 5.653, 11.7], [7.866, 5.01, 7.548], [4.957, 4.532, 6.622], [5.914, 10.472, 8.02], [8.194, 0.018, 9.358], [1.022, 4.642, 8.511], [4.654, 8.32, 7.557], [6.272, 1.588, 10.291], [6.241, 8.915, 10.112], [7.579, 8.41, 7.849], [7.849, 2.363, 8.287], [8.277, 2.62, 12.453], [9.134, 9.117, 5.776], [2.027, 0.835, 12.557], [1.551, 3.405, 7.599], [7.078, 4.327, 9.917], [1.189, 8.236, 9.001], [5.721, 6.933, 15.117], [10.134, 5.979, 10.51], [4.364, 8.06, 11.671], [7.139, 3.821, 8.367], [3.439, 5.649, 11.781], [9.204, 5.132, 5.405], [2.093, 4.905, 11.282], [6.347, 9.361, 5.743], [3.873, 10.435, 6.145], [2.193, 4.865, 9.637], [4.909, 9.386, 10.912], [7.524, 7.031, 5.662], [6.099, 5.947, 11.812], [2.364, 1.68, 10.154], [2.306, 0.413, 6.287], [3.875, 10.076, 9.855], [7.704, 5.474, 6.0], [7.001, 9.549, 8.843], [0.225, 5.644, 5.793], [2.143, 3.384, 6.057], [7.676, 8.526, 6.223], [5.615, 3.677, 7.838], [6.231, 4.824, 5.593], [2.024, 1.841, 5.554], [4.85, 6.515, 9.648], [8.736, 2.07, 10.97], [0.423, 7.21, 5.337], [0.58, 5.734, 7.386], [1.295, 9.807, 5.621], [1.266, 4.502, 5.228], [0.193, 8.676, 6.061], [4.689, 6.522, 11.258], [7.418, 5.194, 11.238], [7.814, 1.544, 9.731], [8.612, 6.253, 10.952], [9.817, 8.757, 14.557], [6.803, 1.994, 12.799], [5.653, 1.477, 11.795], [10.003, 5.741, 23.228], [7.201, 0.507, 14.977], [8.253, 8.494, 25.001], [6.506, 7.205, 24.621], [4.795, -0.9, 21.444], [3.007, 3.221, 23.038], [6.427, 1.511, 19.536], [4.757, 0.811, 25.06], [10.008, -0.834, 19.48], [10.388, 7.385, 15.19], [4.715, 6.174, 17.562], [10.009, 1.962, 24.626], [1.254, -0.623, 23.527], [6.511, 3.213, 23.041], [1.259, 0.811, 25.055], [3.642, 3.934, 19.054], [1.133, 7.12, 21.063], [8.422, 1.882, 20.951], [10.004, 7.206, 24.62], [10.0, 8.157, 20.872], [4.75, 8.495, 24.996], [8.254, 6.053, 25.048], [0.966, 1.754, 20.874], [3.615, 8.231, 16.927], [4.667, 4.395, 21.325], [9.756, 1.55, 18.583], [8.255, 4.622, 23.521], [8.214, 0.353, 19.611], [8.153, -0.862, 21.323], [1.363, -0.872, 21.348], [6.493, 8.218, 20.957], [1.236, 3.057, 18.208], [2.871, 8.045, 20.976], [4.752, 6.055, 25.047], [4.755, 3.25, 24.993], [2.997, 3.016, 20.936], [1.308, 0.222, 19.628], [1.25, 8.496, 24.992], [4.753, 4.624, 23.521], [4.944, 5.658, 19.577], [4.742, 1.894, 21.328], [8.259, 0.809, 25.062], [4.755, -0.623, 23.533], [1.256, 3.252, 24.989], [8.167, 5.67, 19.765], [6.509, 8.464, 23.043], [3.006, 5.744, 23.223], [6.509, 1.959, 24.628], [3.008, 0.491, 23.239], [6.591, 6.851, 19.402], [6.504, 5.738, 23.231], [7.58, 0.146, 17.576], [3.002, 8.467, 23.038], [10.007, 3.216, 23.038], [3.008, 1.963, 24.624], [6.508, 0.488, 23.246], [4.74, 0.409, 19.92], [8.31, 4.404, 21.408], [10.006, 0.492, 23.242], [8.256, -0.626, 23.534], [1.304, 4.229, 21.351], [9.407, 3.991, 19.084], [8.3, 7.071, 21.235], [3.004, 7.207, 24.617], [3.021, 1.447, 19.576], [6.524, 2.957, 20.931], [1.254, 4.626, 23.516], [8.259, 3.25, 24.996], [9.999, 8.467, 23.041], [10.069, 3.141, 20.953], [10.048, 6.508, 16.921], [1.255, 6.056, 25.043], [8.065, 6.571, 16.491], [4.724, 7.088, 21.06], [5.931, 2.15, 16.609], [1.904, -0.187, 14.842], [6.236, 8.51, 16.879], [10.23, 4.563, 16.728], [8.178, 8.476, 14.458], [0.97, 0.288, 16.073], [11.015, 1.962, 15.864], [3.395, 2.35, 16.682], [8.754, 2.582, 16.28], [7.109, 7.668, 15.599], [4.64, 1.444, 16.929], [1.261, -0.191, 13.278], [4.681, 0.072, 17.696], [2.868, 6.744, 17.629], [10.537, 9.399, 13.303], [2.976, 6.584, 19.332], [9.994, 3.065, 17.654], [1.85, -0.086, 17.546], [7.388, 1.354, 16.288], [6.55, 4.333, 19.462], [9.739, 2.385, 15.003], [6.393, -0.986, 19.386], [3.324, -0.895, 17.753], [9.567, 6.847, 18.922], [10.01, -0.639, 15.851], [6.226, -0.738, 17.801], [1.303, 7.36, 17.505], [2.758, 3.584, 17.609], [9.346, 2.313, 13.602], [3.075, 9.371, 19.392], [5.022, 7.447, 16.645]]}, "run_times": ["melt and quench of 2 cells with the learned potential PET-MAD, 64 runs (177 atoms): 2,160 to 5,797 s each on 4 vCPUs (AMD EPYC, Intel Xeon).", "r²SCAN relaxation, 128 runs (177 atoms): 133 to 955 s each on 16 vCPUs (AMD EPYC, Intel Xeon).", "HSE06 single point, 4 runs (177 atoms): 702 to 1,275 s each on 16 vCPUs (AMD EPYC, Intel Xeon)."]}